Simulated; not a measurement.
{"formula": "CsCoVF6", "space_group": "P-1", "property": "electric field gradients and quadrupole couplings", "method": {"name": "r²SCAN+U (U = 2.3 eV on Co and 1 eV on V)", "program": "dft", "known_error": "In our tests on 74 crystals, none a known magnet or with a U, 83 quadrupole couplings lay typically 10% from the measured ones, but small ones can be far off, and in four salts with nearly degenerate d orbitals Fe's Mössbauer splittings were mostly 1.6 to 3 times too large."}, "notes": ["The gradients are for atoms at rest. Vzz is the tensor's principal value of largest size. A coupling is the size of eQVzz/h, for the isotope's tabulated quadrupole moment Q (Stone, IAEA, INDC(NDS)-0833, 2021). A site's number counts its element's sites in the structure's order.", "The gradients are those of the magnetic state, whose order, uneven filling of the orbitals or slight distortion can give a site a gradient or an asymmetry that the structure's symmetry forbids. Where it makes a site's atoms differ, the largest is given. An NQR line leaves out the hyperfine field of that order, which would split it.", "The remaining notes are on the crystal's structure and ground state.", "The crystal's structure is within 0.1 Å of space group C2/m.", "In our tests on five chlorides and bromides, the gap in r²SCAN with a U was up to 1.5 eV too narrow. We have tested no fluoride, whose gap may be several eV too narrow.", "r²SCAN+U can choose the wrong magnetic order, or give one to a crystal that really has none.", "With a U, an order of the d orbitals can distort a crystal far more than it really does."], "caution": "The crystal's structure or ground state is in some doubt; see the notes after the results.", "structure": {"cell": {"a": 7.337, "b": 7.37, "c": 7.373, "alpha": 61, "beta": 60.37, "gamma": 60.49}, "sites": [["Cs", "2i", 0.3744, 0.371, 0.375], ["Co", "1a", 0, 0, 0], ["Co", "1d", 0.5, 0, 0], ["V", "1b", 0, 0, 0.5], ["V", "1c", 0, 0.5, 0], ["F", "2i", 0.0547, 0.0832, 0.6724], ["F", "2i", 0.0586, 0.6714, 0.081], ["F", "2i", 0.0748, 0.6851, 0.6849], ["F", "2i", 0.3089, 0.3266, 0.9324], ["F", "2i", 0.3094, 0.9348, 0.3275], ["F", "2i", 0.3239, 0.9278, 0.9229]], "relaxed_in": "r²SCAN+U (U = 2.3 eV on Co and 1 eV on V)", "starting_structure": "a calculated one from the Alexandria database"}, "values": {"sites": {"Cs": {"Vzz_1e21_V_per_m2": -1.01, "asymmetry": 0.73, "isotope": "133Cs", "quadrupole_coupling_size_MHz": 0.083, "highest_NQR_line_MHz": 0.017}, "Co1": {"Vzz_1e21_V_per_m2": 9.04, "asymmetry": 0.74, "isotope": "59Co", "quadrupole_coupling_size_MHz": 91.8, "highest_NQR_line_MHz": 18.5}, "Co2": {"Vzz_1e21_V_per_m2": 9.01, "asymmetry": 0.6, "isotope": "59Co", "quadrupole_coupling_size_MHz": 91.5, "highest_NQR_line_MHz": 18.8}, "V1": {"Vzz_1e21_V_per_m2": -8.51, "asymmetry": 0.13, "Vzz_axis": "towards a neighbouring F", "isotope": "51V", "quadrupole_coupling_size_MHz": 10.7, "highest_NQR_line_MHz": 2.29}, "V2": {"Vzz_1e21_V_per_m2": -8.51, "asymmetry": 0.13, "Vzz_axis": "towards a neighbouring F", "isotope": "51V", "quadrupole_coupling_size_MHz": 10.7, "highest_NQR_line_MHz": 2.29}, "F1": {"Vzz_1e21_V_per_m2": 7.11, "asymmetry": 0.37}, "F2": {"Vzz_1e21_V_per_m2": 6.97, "asymmetry": 0.35}, "F3": {"Vzz_1e21_V_per_m2": 8.25, "asymmetry": 0.36}, "F4": {"Vzz_1e21_V_per_m2": 7.37, "asymmetry": 0.46}, "F5": {"Vzz_1e21_V_per_m2": 7.13, "asymmetry": 0.4}, "F6": {"Vzz_1e21_V_per_m2": 7.32, "asymmetry": 0.48}}}, "ground_state": {"method": "r²SCAN+U", "program": "dft", "energy_above_hull_meV_per_atom": 0, "magnetic_order": "ferrimagnetic", "kind_of_order_is_decided_in_this_method": false}, "notes_on_the_results": {"notes": ["By Löwdin's projections, V1's d orbitals hold 3.08 electrons, and dxy + dx²−y² − (dxz + dyz)/2 − dz² is −0.75, with z along the axis of Vzz; V2's d orbitals hold 3.08 electrons, and dxy + dx²−y² − (dxz + dyz)/2 − dz² is −0.75, with z along the axis of Vzz. These counts move charge from anions to cations, so they compare only between sites with like neighbours, and to about 0.03 electron. A positive imbalance makes Vzz more positive, but uneven p orbitals, which aren't counted, often outweigh it.", "The remaining notes are on the crystal's structure and ground state.", "The crystal's relaxation began in space group Imma with 18 atoms in the primitive cell, and didn't keep that symmetry.", "The magnetic order is undecided, since the lowest states are too close to rank with confidence. Its opposed Co and V moments are equal, as in an antiferromagnet, and it counts as ferrimagnetic only because no symmetry relates their sites.", "The electrons with a U may settle in several states, and this is the lowest that a search found in this cell."]}, "run_times": {"this_property": ["r²SCAN+U single point with electric field gradients (18 atoms, 180 k-points, spin-polarised): 1.8 min on 16 vCPUs (Intel Xeon).", "r²SCAN+U single point (18 atoms, 180 k-points, spin-polarised): 71 s on 16 vCPUs (AMD EPYC).", "Together these used 48 vCPU-minutes."]}}